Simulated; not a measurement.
{"formula": "Na3SiTe3", "space_group": "P2_1/c", "property": "Bader charges", "method": {"name": "r²SCAN+rVV10, with Bader's analysis of the density", "program": "our DFT code", "known_error": "In our tests on over 100 crystals, our DFT code's and VASP's mean charges of an element differed by 0.01 e in the median, and by about 0.3 e at most, in perchlorates, where our DFT code's match a calculation with all the electrons."}, "notes": ["A Bader charge is not an oxidation state: in a salt it's usually smaller, and in an alloy it also counts how the atoms share the space.", "Our own script averages the atoms' charges, and gives any maximum of the density on a bond between two like atoms of a non-metal or metalloid to those atoms.", "The values leave out spin–orbit coupling.", "The remaining notes are on the crystal's structure and ground state.", "The gap in r²SCAN+rVV10 is typically 20 to 30% too narrow, by our tests."], "caution": "The crystal's structure or ground state is in some doubt; see the notes after the results.", "values": {"mean_charges_e": {"Na": 0.85, "Si": 0.76, "Te": -1.1}, "mean_basin_volumes_Å3": {"Na": 10.9, "Si": 15.9, "Te": 54.7}}, "structure": {"cell": {"a": 8.765, "b": 12.671, "c": 8.837, "beta": 119.93}, "sites": [["Na", "4e", 0.0053, 0.1543, 0.4845], ["Na", "4e", 0.2284, 0.0601, 0.2049], ["Na", "4e", 0.4685, 0.7265, 0.7543], ["Si", "4e", 0.3527, 0.0088, 0.8863], ["Te", "4e", 0.165, 0.6242, 0.4287], ["Te", "4e", 0.2496, 0.1935, 0.8867], ["Te", "4e", 0.3472, 0.5265, 0.1042]], "relaxed_in": "r²SCAN+rVV10", "starting_structure": "a measured one from the Crystallography Open Database"}, "ground_state": {"method": "r²SCAN+rVV10", "program": "our DFT code", "energy_above_hull_meV_per_atom": 4, "magnetic_order": "none"}, "notes_on_the_results": {"notes": ["The remaining notes are on the crystal's structure and ground state.", "Learned potentials relaxed some other structures of this formula and put them higher, and DFT didn't calculate them, so one may still be lower."]}, "run_times": {"this_property": ["Our DFT code, r²SCAN+rVV10 single point with Bader charges (28 atoms, 48 k-points): 33 s on 16 vCPUs (AMD EPYC)."]}}